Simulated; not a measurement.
{"formula": "Y2Pt3AgSi4", "space_group": "P-4m2", "property": "electric field gradients and quadrupole couplings", "method": {"name": "r²SCAN", "program": "dft", "known_error": "In our tests on 74 crystals, 83 quadrupole couplings of various elements lay typically 10% from the measured ones, and within 25% four times in five, though small ones can be far off."}, "notes": ["Spin–orbit coupling is left out, which can move the gradients at and beside Pt. In our tests it moved some heavy elements' by next to nothing, and Bi's in Bi₂Se₃ by over half."], "caution": "Some of these results are doubtful; see the notes after them.", "structure": {"cell": {"a": 4.186, "c": 9.958}, "sites": [["Y", "2g", 0, 0.5, 0.2541], ["Pt", "1a", 0, 0, 0], ["Pt", "2g", 0, 0.5, 0.6208], ["Ag", "1b", 0.5, 0.5, 0], ["Si", "1c", 0.5, 0.5, 0.5], ["Si", "1d", 0, 0, 0.5], ["Si", "2g", 0, 0.5, 0.8595]], "relaxed_in": "r²SCAN", "starting_structure": "a calculated one from the Alexandria database"}, "values": {"sites": null}, "ground_state": {"method": "r²SCAN", "program": "dft", "energy_above_hull_meV_per_atom": 17, "magnetic_order": "none"}, "notes_on_the_results": {"notes": ["The gradients are for atoms at rest. Vzz is the tensor's principal value of largest size, in 10²¹ V/m², and η its asymmetry. A site's number counts its element's sites in the structure's order. None is given as a value, since a gradient at Pt didn't settle.", "At Pt1, Vzz = −12.8 along c and η = 0.", "The gradient at Pt2 didn't settle, since its Vzz of about −0.17 changes by 0.22 on a coarser mesh of k-points.", "By Löwdin's projections, Pt1's d orbitals hold 9.03 electrons, and dxy + dx²−y² − (dxz + dyz)/2 − dz² is +0.03, with z along the axis of Vzz. These counts move charge from anions to cations, so they compare only between sites with like neighbours, and to about 0.03 electron. A positive imbalance makes Vzz more positive, but uneven p orbitals, which aren't counted, often outweigh it.", "Vzz at other sites: Y +2.56, Ag −1.15, Si1 −1.81, Si2 −1.87, Si3 +0.50.", "At another element's site that isn't called unsure, a coarser mesh of k-points may change the gradient by up to a quarter, or by 0.04 × 10²¹ V/m² where it is small."]}, "run_times": {"this_property": ["r²SCAN single point with electric field gradients, 2 runs (10 atoms, 800 eV cutoff): 27 s (1,152 k-points) and 46 s (2,250 k-points) on 16 vCPUs (AMD EPYC).", "r²SCAN single point (10 atoms, 486 k-points): 31 s on 4 vCPUs (AMD EPYC).", "Together these used 22 vCPU-minutes."]}}